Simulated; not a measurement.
{"formula": "Li2Mn2Si4O11", "space_group": "P-1", "property": "electric field gradients and quadrupole couplings", "method": {"name": "r²SCAN+U (U = 1.7 eV on Mn)", "program": "dft", "known_error": "In our tests on 74 crystals, none a known magnet or with a U, 83 quadrupole couplings lay typically 10% from the measured ones, but small ones can be far off, and in four salts with nearly degenerate d orbitals Fe's Mössbauer splittings were mostly 1.6 to 3 times too large."}, "notes": ["The gradients are for atoms at rest. Vzz is the tensor's principal value of largest size. A coupling is the size of eQVzz/h, for the isotope's tabulated quadrupole moment Q (Stone, IAEA, INDC(NDS)-0833, 2021). A site's number counts its element's sites in the structure's order.", "The gradients are those of the magnetic state, whose order, uneven filling of the orbitals or slight distortion can give a site a gradient or an asymmetry that the structure's symmetry forbids. Where it makes a site's atoms differ, the largest is given. An NQR line leaves out the hyperfine field of that order, which would split it.", "The remaining notes are on the crystal's structure and ground state.", "In our tests on oxides of divalent Mn or Ni, the gap in r²SCAN with a U was mostly too narrow, by up to 1.8 eV.", "r²SCAN+U can choose the wrong magnetic order, or give one to a crystal that really has none."], "caution": "Some of these results are doubtful; see the notes after them.", "values": {"sites": {"Li1": {"Vzz_1e21_V_per_m2": 0.1, "asymmetry": 0.94, "isotope": "7Li", "quadrupole_coupling_size_MHz": 0.097, "highest_NQR_line_MHz": 0.055}, "Li2": {"Vzz_1e21_V_per_m2": 0.23, "asymmetry": 0.38, "isotope": "7Li", "quadrupole_coupling_size_MHz": 0.225, "highest_NQR_line_MHz": 0.115}, "Mn1": {"Vzz_1e21_V_per_m2": -4.8, "asymmetry": 0.9, "Vzz_axis": "towards a neighbouring O", "isotope": "55Mn", "quadrupole_coupling_size_MHz": 38.3, "highest_NQR_line_MHz": 10.3}, "Mn2": {"Vzz_1e21_V_per_m2": 3.96, "asymmetry": 0.78, "Vzz_axis": "at 80° to its shortest bond (to O)", "isotope": "55Mn", "quadrupole_coupling_size_MHz": 31.6, "highest_NQR_line_MHz": 8.67}, "Si1": {"Vzz_1e21_V_per_m2": -1.26, "asymmetry": 0.56}, "Si2": {"Vzz_1e21_V_per_m2": -3.91, "asymmetry": 0.74}, "Si3": {"Vzz_1e21_V_per_m2": -3.69, "asymmetry": 0.91}, "Si4": {"Vzz_1e21_V_per_m2": -1.27, "asymmetry": 0.62}, "O1": {"Vzz_1e21_V_per_m2": 4.11, "asymmetry": 0.4, "isotope": "17O", "quadrupole_coupling_size_MHz": 2.54, "highest_NQR_line_MHz": 0.742}, "O2": {"Vzz_1e21_V_per_m2": 7.64, "asymmetry": 0.59, "isotope": "17O", "quadrupole_coupling_size_MHz": 4.73, "highest_NQR_line_MHz": 1.34}, "O3": {"Vzz_1e21_V_per_m2": 7.51, "asymmetry": 0.53, "isotope": "17O", "quadrupole_coupling_size_MHz": 4.65, "highest_NQR_line_MHz": 1.33}, "O4": {"Vzz_1e21_V_per_m2": 4.88, "asymmetry": 0.32, "isotope": "17O", "quadrupole_coupling_size_MHz": 3.02, "highest_NQR_line_MHz": 0.888}, "O5": {"Vzz_1e21_V_per_m2": 4.45, "asymmetry": 0.8, "isotope": "17O", "quadrupole_coupling_size_MHz": 2.75, "highest_NQR_line_MHz": 0.753}, "O6": {"Vzz_1e21_V_per_m2": 8.13, "asymmetry": 0.46, "isotope": "17O", "quadrupole_coupling_size_MHz": 5.04, "highest_NQR_line_MHz": 1.45}, "O7": {"Vzz_1e21_V_per_m2": 5.45, "asymmetry": 0.44, "isotope": "17O", "quadrupole_coupling_size_MHz": 3.37, "highest_NQR_line_MHz": 0.978}, "O8": {"Vzz_1e21_V_per_m2": 4.41, "asymmetry": 0.69, "isotope": "17O", "quadrupole_coupling_size_MHz": 2.73, "highest_NQR_line_MHz": 0.759}, "O9": {"Vzz_1e21_V_per_m2": 3.57, "asymmetry": 0.39, "isotope": "17O", "quadrupole_coupling_size_MHz": 2.21, "highest_NQR_line_MHz": 0.646}, "O10": {"Vzz_1e21_V_per_m2": 8.15, "asymmetry": 0.24, "isotope": "17O", "quadrupole_coupling_size_MHz": 5.04, "highest_NQR_line_MHz": 1.5}, "O11": {"Vzz_1e21_V_per_m2": 7.53, "asymmetry": 0.59, "isotope": "17O", "quadrupole_coupling_size_MHz": 4.66, "highest_NQR_line_MHz": 1.32}}}, "structure": {"cell": {"a": 6.986, "b": 7.52, "c": 8.846, "alpha": 100.18, "beta": 100.77, "gamma": 103.27}, "sites": [["Li", "2i", 0.1005, 0.2886, 0.1955], ["Li", "2i", 0.3793, 0.766, 0.846], ["Mn", "2i", 0.1264, 0.882, 0.603], ["Mn", "2i", 0.3826, 0.1296, 0.3912], ["Si", "2i", 0.0289, 0.7252, 0.2274], ["Si", "2i", 0.2553, 0.1124, 0.9672], ["Si", "2i", 0.2596, 0.4716, 0.6028], ["Si", "2i", 0.4651, 0.7307, 0.2284], ["O", "2i", 0.0841, 0.9114, 0.3665], ["O", "2i", 0.0997, 0.2441, 0.935], ["O", "2i", 0.0968, 0.4544, 0.7181], ["O", "2i", 0.1767, 0.9073, 0.8502], ["O", "2i", 0.1793, 0.315, 0.4392], ["O", "2i", 0.2204, 0.6596, 0.183], ["O", "2i", 0.3078, 0.1285, 0.1525], ["O", "2i", 0.3167, 0.6892, 0.5969], ["O", "2i", 0.4389, 0.0837, 0.6316], ["O", "2i", 0.4605, 0.4416, 0.7159], ["O", "2i", 0.4716, 0.2296, 0.9339]], "relaxed_in": "r²SCAN+U (U = 1.7 eV on Mn)", "starting_structure": "a calculated one from the Materials Project"}, "ground_state": {"method": "r²SCAN+U", "program": "dft", "energy_above_hull_meV_per_atom": 9, "magnetic_order": "antiferromagnetic", "kind_of_order_is_decided_in_this_method": false}, "notes_on_the_results": {"notes": ["By Löwdin's projections, Mn1's d orbitals hold 5.21 electrons, and dxy + dx²−y² − (dxz + dyz)/2 − dz² is −0.03, with z along the axis of Vzz; Mn2's d orbitals hold 5.21 electrons, and dxy + dx²−y² − (dxz + dyz)/2 − dz² is +0.02, with z along the axis of Vzz. These counts move charge from anions to cations, so they compare only between sites with like neighbours, and to about 0.03 electron. A positive imbalance makes Vzz more positive, but uneven p orbitals, which aren't counted, often outweigh it.", "Where the asymmetry is near 1, Vzz's sign and axis say little.", "The remaining notes are on the crystal's structure and ground state.", "Learned potentials relaxed some other structures of this formula and put them higher, and DFT didn't calculate them, so one may still be lower.", "The magnetic order is undecided, since the lowest states are too close to rank with confidence.", "The gap depends on the order: in r²SCAN+U and on the same k-points, another state, with a net moment of 5.0 μB per formula unit, has a gap that is 0.09 eV narrower."]}, "run_times": {"this_property": ["r²SCAN+U single point with electric field gradients (38 atoms, 112 k-points, spin-polarised): 3.7 min on 16 vCPUs (Intel Xeon).", "r²SCAN+U single point (38 atoms, 112 k-points, spin-polarised): 4.7 min on 16 vCPUs (Intel Xeon).", "Together these used 2.2 vCPU-hours."]}}